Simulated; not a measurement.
{"formula": "HfTa2Cr8Al", "space_group": "P3m1", "property": "Bader charges", "method": {"name": "r²SCAN, with Bader's analysis of the density", "program": "our DFT code", "known_error": "In our tests on over 100 crystals, our DFT code's and VASP's mean charges of an element differed by 0.01 e in the median, and by about 0.3 e at most, in perchlorates, where our DFT code's match a calculation with all the electrons."}, "notes": ["Sites are numbered by element in the order of the structure's list, and are given only where an element's atoms differ by 0.05 e or more.", "A Bader charge is not an oxidation state: in a salt it's usually smaller, and in an alloy it also counts how the atoms share the space.", "Our own script averages the atoms' charges, and gives any maximum of the density on a bond between two like atoms of a non-metal or metalloid to those atoms.", "Electrons between the atoms, as in an electride, count as an atom's unless the density has a maximum there.", "The values leave out spin–orbit coupling.", "The remaining notes are on the crystal's structure and ground state.", "r²SCAN puts the magnetic metals Cr, Fe and Co too low in energy beside many of their compounds, so one that has been made can seem unstable, most of all where that element is among its competing phases."], "values": {"mean_charges_e": {"Hf": 1.32, "Ta": 0.61, "Cr": -0.43, "Al": 0.94}, "charges_of_unlike_sites_e": {"Cr1": -0.47, "Cr2": -0.44, "Cr3": -0.46, "Cr4": -0.39}, "mean_basin_volumes_Å3": {"Hf": 13.3, "Ta": 15.9, "Cr": 13.5, "Al": 10.4}}, "structure": {"cell": {"a": 4.865, "c": 7.983}, "sites": [["Hf", "1a", 0, 0, 0], ["Ta", "1b", "1/3", "2/3", 0.1267], ["Ta", "1b", "1/3", "2/3", 0.5033], ["Cr", "1c", "2/3", "1/3", 0.0615], ["Cr", "1c", "2/3", "1/3", 0.5619], ["Cr", "3d", 0.4974, 0.5026, 0.8084], ["Cr", "3d", 0.8368, 0.1632, 0.3165], ["Al", "1a", 0, 0, 0.6243]], "relaxed_in": "r²SCAN", "starting_structure": "a calculated one, made by putting other elements into a structure from the Materials Project or the Crystallography Open Database and relaxing it with the learned potential PET-OMat"}, "ground_state": {"method": "r²SCAN", "program": "our DFT code", "energy_above_hull_meV_per_atom": 179, "magnetic_order": "none"}, "run_times": {"this_property": ["Our DFT code, r²SCAN single point with Bader charges (12 atoms, 700 k-points): 1.7 min on 4 vCPUs (AMD EPYC)."]}}